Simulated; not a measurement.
{"formula": "Ba5PdAg", "space_group": "P2_1/m", "property": "electric field gradients and quadrupole couplings", "method": {"name": "r²SCAN", "program": "our DFT code", "known_error": "In our tests on 74 crystals, none a known magnet or with a U, 83 quadrupole couplings lay typically 10% from the measured ones, but small ones can be far off, and in four salts with nearly degenerate d orbitals Fe's Mössbauer splittings were mostly 1.6 to 3 times too large."}, "notes": ["The gradients are for atoms at rest. Vzz is the tensor's principal value of largest size. A coupling is the size of eQVzz/h, for the isotope's tabulated quadrupole moment Q (Stone, IAEA, INDC(NDS)-0833, 2021). A site's number counts its element's sites in the structure's order.", "The gradient at Pd is what is left of large parts that cancel. In our repeats of gradients over 0.3 × 10²¹ V/m² that passed our other checks, our DFT code's and VASP's sizes differed by over a quarter at 3 of 36 sites of Pd and 12 of 55 of Pt.", "The gradients are those of the magnetic state, whose order, uneven filling of the orbitals or slight distortion can give a site a gradient or an asymmetry that the structure's symmetry forbids. Where it makes a site's atoms differ, the largest is given. An NQR line leaves out the hyperfine field of that order, which would split it.", "The remaining notes are on the crystal's structure and ground state.", "r²SCAN can give a metal moments that are too large, or that the real one lacks, and can choose the wrong order."], "caution": "Some of these results are doubtful; see the notes after them.", "structure": {"cell": {"a": 10.503, "b": 4.772, "c": 13.532, "beta": 89.43}, "sites": [["Ba", "2e", 0.0213, 0.25, 0.1463], ["Ba", "2e", 0.3241, 0.25, 0.7789], ["Ba", "2e", 0.3516, 0.25, 0.3535], ["Ba", "2e", 0.6543, 0.25, 0.9437], ["Ba", "2e", 0.875, 0.25, 0.4332], ["Pd", "2e", 0.5034, 0.25, 0.1514], ["Ag", "2e", 0.9175, 0.25, 0.681]], "relaxed_in": "r²SCAN", "starting_structure": "a calculated one from the Alexandria database"}, "values": {"sites": {"Ba1": {"Vzz_1e21_V_per_m2": 6.09, "asymmetry": 0.42, "Vzz_axis": "at 88° to its shortest bond (to Ag)", "isotope": "137Ba", "quadrupole_coupling_size_MHz": 34.7, "highest_NQR_line_MHz": 17.9}, "Ba2": {"Vzz_1e21_V_per_m2": -5.94, "asymmetry": 0.54, "Vzz_axis": "along b", "isotope": "137Ba", "quadrupole_coupling_size_MHz": 33.9, "highest_NQR_line_MHz": 17.8}, "Ba3": {"Vzz_1e21_V_per_m2": -3.61, "asymmetry": 0.96, "Vzz_axis": "at 51° to its shortest bond (to Pd)", "isotope": "137Ba", "quadrupole_coupling_size_MHz": 20.6, "highest_NQR_line_MHz": 11.8}, "Ba4": {"Vzz_1e21_V_per_m2": 4.13, "asymmetry": 0.31, "Vzz_axis": "at 57° to its shortest bond (to Pd)", "isotope": "137Ba", "quadrupole_coupling_size_MHz": 23.5, "highest_NQR_line_MHz": 12.0}, "Ba5": {"Vzz_1e21_V_per_m2": 4.26, "asymmetry": 0.43, "Vzz_axis": "at 47° to its shortest bond (to Ag)", "isotope": "137Ba", "quadrupole_coupling_size_MHz": 24.3, "highest_NQR_line_MHz": 12.5}, "Pd": {"Vzz_1e21_V_per_m2": -4.26, "asymmetry": 0.35, "isotope": "105Pd", "quadrupole_coupling_size_MHz": 68.0, "highest_NQR_line_MHz": 19.9}, "Ag": {"Vzz_1e21_V_per_m2": -6.95, "asymmetry": 0.23}}}, "ground_state": {"method": "r²SCAN", "program": "our DFT code", "energy_above_hull_meV_per_atom": 36, "magnetic_order": "antiferromagnetic"}, "notes_on_the_results": {"notes": ["At Pd and Ag, a coarser mesh of k-points may change the gradient by up to a quarter, or by 0.04 × 10²¹ V/m² where it is small.", "Where the asymmetry is near 1, Vzz's sign and axis say little.", "The remaining notes are on the crystal's structure and ground state.", "The crystal's relaxation moved far from the starting structure."]}, "run_times": {"this_property": ["Our DFT code, r²SCAN single point with electric field gradients, with its SCF unconverged, 2 runs (28 atoms, 84 k-points, spin-polarised): 9.6 to 17 min each on 16 vCPUs.", "Our DFT code, r²SCAN single point with electric field gradients (28 atoms, 84 k-points, spin-polarised): 15 min on 32 vCPUs (AMD EPYC).", "Our DFT code, r²SCAN single point with electric field gradients (28 atoms, 42 k-points, spin-polarised): 25 min on 16 vCPUs (AMD EPYC).", "Together these used 22 vCPU-hours."]}}